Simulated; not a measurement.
{"formula": "Cd2ScNbO6", "space_group": "P2_1/c", "property": "relaxed structure and formation energy", "method": {"name": "r²SCAN", "program": "dft", "known_error": "On oxides and halides in our tests, it missed measured formation enthalpies by 0.07 eV per atom and volumes by 1% on average. Its competing phases and elements may have used any of our builds. Put on one zero, their energies agreed within 0.13 meV per atom in nine of ten, but about one magnetic run in fifty ended in another state."}, "notes": ["A learned potential took the relaxation's first steps, and DFT finished it. No distortion of lower symmetry was looked for, except any that an order of spins or orbitals brings, so the crystal may be unstable against one.", "The hull is built from a list of measured and predicted phases of these elements, in the same method. Most of those were relaxed by a learned potential and then loosely by DFT, which in a few left the potential's cell as it was.", "In our tests the cohesive energies of 22 transition metals missed by 0.4 eV per atom on average, and a compound carries its elements' errors in proportion.", "A label such as O1 counts that element's sites, in the structure's order.", "The formation energy is relative to hcp Cd, hcp Sc (ferromagnetic in r²SCAN, unlike the real metal; the moments lower that metal by about 40 meV per Sc atom), bcc Nb and O₂ molecules.", "Our list of phases has no other structure of this formula, so none was compared.", "In a wide-gap oxide of Ti, V, Nb, Ta, Mo or W, the gap in r²SCAN is typically 0 to 15% below the measured edge of absorption, by our tests."], "values": {"formation_energy_eV_per_atom": -2.514, "energy_above_hull_meV_per_atom": 5, "cohesive_energy_eV_per_atom": 5.48, "band_gap_eV": 3.3, "gap_is_direct": true, "least_direct_gap_eV": 3.3, "density_g_per_cm3": 6.37, "volume_Å3_per_atom": 11.96, "magnetic_order": "none", "dimensions_of_bonding": 3, "is_polar": false, "nearest_neighbours_Å": {"Nb–O": 1.99, "Sc–O": 2.09, "Cd–O": 2.26}, "neighbours": {"Cd": "8 O at 2.26 to 2.79 Å [2 more O at 3.27 to 3.36 Å]", "Sc": "6 O (2 at 2.09, 2 at 2.11 and 2 at 2.12 Å) [ScO₆ octahedron, angles 87 to 93°]", "Nb": "6 O (4 at 1.99 and 2 at 2.01 Å) [NbO₆ octahedron]", "O1": "1 Nb at 2.01 Å, 1 Sc at 2.12 Å and 2 Cd at 2.26 and 2.38 Å", "O2": "1 Nb at 1.99 Å, 1 Sc at 2.09 Å and 3 Cd (1 at 2.28, 1 at 2.66 and 1 at 2.77 Å)", "O3": "1 Nb at 1.99 Å, 1 Sc at 2.11 Å and 3 Cd (1 at 2.26, 1 at 2.64 and 1 at 2.79 Å)"}, "shortest_distances_of_other_pairs_Å": {"Cd–Nb": 3.21, "Cd–Sc": 3.21, "Cd–Cd": 3.82, "Sc–Nb": 3.9}, "lowest_mixture_of_other_formulas": [{"formula": "ScNbO4", "space_group": "P2/c", "share_of_atoms": 0.6, "formation_energy_eV_per_atom": -3.36, "structure_is_from": "the Materials Project"}, {"formula": "CdO", "space_group": "Fm-3m", "share_of_atoms": 0.4, "formation_energy_eV_per_atom": -1.257, "structure_is_from": "the Materials Project"}], "energy_above_that_mixture_meV_per_atom": 5}, "structure": {"cell": {"a": 5.434, "b": 5.593, "c": 9.554, "beta": 124.52}, "sites": [["Cd", "4e", 0.2605, 0.0459, 0.7501], ["Sc", "2a", 0, 0, 0], ["Nb", "2d", 0.5, 0, 0.5], ["O", "4e", 0.1515, 0.044, 0.2572], ["O", "4e", 0.2541, 0.6893, 0.0536], ["O", "4e", 0.3746, 0.2031, 0.0588]], "relaxed_in": "r²SCAN", "before_relaxation": {"source": "a calculated one from the Alexandria database", "space_group": "P2_1/c", "cell": {"a": 5.508, "b": 5.663, "c": 9.687, "beta": 124.47}, "sites": [["Cd", "4e", 0.2596, 0.0438, 0.7504], ["Sc", "2a", 0, 0, 0], ["Nb", "2d", 0.5, 0, 0.5], ["O", "4e", 0.1517, 0.0436, 0.2563], ["O", "4e", 0.2534, 0.6906, 0.0531], ["O", "4e", 0.3724, 0.2027, 0.0584]]}}, "notes_on_the_results": {"notes": ["Through its 8 O, Cd shares faces with 1 Sc and 1 Nb, edges with 4 Cd, 2 Sc and 2 Nb, and corners with 6 Cd, 1 Sc and 1 Nb. Through its 6 O, Sc shares faces with 2 Cd, edges with 4 Cd, and corners with 2 Cd and 6 Nb. Through its 6 O, Nb shares faces with 2 Cd, edges with 4 Cd, and corners with 2 Cd and 6 Sc.", "No moments survive from a start with parallel spins.", "The band gap is direct, at Γ."]}, "run_times": {"relaxation_and_ground_state": ["The learned potential PET-MAD, first guess at the structure, which DFT may not use (20 atoms): 10 s on 4 vCPUs (AMD EPYC).", "r²SCAN single point (20 atoms, 36 k-points, spin-polarised): 27 s on 4 vCPUs (Intel Xeon).", "r²SCAN single point (20 atoms, 160 k-points): 11 s on 16 vCPUs (Intel Xeon).", "r²SCAN relaxation (20 atoms, 36 k-points, 5 steps): 8 s on 16 vCPUs (Intel Xeon).", "r²SCAN single point with band energies (20 atoms, 36 k-points, bands at 91 k-points): 11 s on 16 vCPUs (Intel Xeon).", "r²SCAN single point with band energies (20 atoms, 36 k-points, bands at 5 k-points): 19 s on 4 vCPUs (Intel Xeon).", "Together these used 12 vCPU-minutes."]}}